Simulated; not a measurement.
{"material": "Ir₂P on β-Ga₂O₃(100)", "family": "contacts to zinc oxide and gallium oxide", "design": {"semiconductor": "beta-Ga2O3", "face": "(100)", "contact": "Ir2P"}, "name": "Ir₂P on β-Ga₂O₃(100)", "semiconductor": "beta-Ga2O3", "semiconductor_face": "(100)", "contact": "Ir2P", "contact_structure": "relaxed from COD 1539075", "contact_space_group": "Fm-3m", "spin": "none, so any magnetic order is left out", "terminating_element": null, "segregated_element": null, "method": "Periodic cells of alternating semiconductor and contact, each with two interfaces and its own orientation of the contact, which takes the strain. The learned potential PET-MAD chose each cell's endings and arrangement. The DFT code then relaxed all but the semiconductor's middle in r²SCAN (PAW, 480 eV). A barrier joins r²SCAN's Fermi level to the bulk's HSE06 band edges through the electrostatic potential in that middle. It and the interface energy are means of the cell's two interfaces. The interface energy is against the bulk semiconductor and the strained contact, whose strain energy is the learned potential's, at the chemical potentials given, which are in the middle of any range that is left free, and against the pure element for any added atoms. That with no reservoir has each cell at the potentials that favour it least, of those that the two crystals allow. A relaxation has settled once its forces are under 0.12 eV/Å and the next step promises under 0.03 eV, or once they are under 0.35 eV/Å and two steps have gained under 0.03 eV.", "check_against_measurements": {"summary": "This method failed its comparison with measurements on such contacts. Against published electron barriers of 28 contacts on ZnO and β-Ga₂O₃, it was 0.57 eV off (root mean square), and 0.28 eV too low on average. The difference between two contacts was 0.75 eV off, which is worse than the 0.25 eV of predicting none, as it makes barriers vary with the metal far more than measured ones do. Compounds and interface energies are unchecked. That comparison came before the search was made to favour stoichiometric faces, and a rerun of most of its cases was still worse than predicting none. The calculated gaps of ZnO and β-Ga₂O₃ are only 2.50 and 4.19 eV, against a measured 3.35 (as quoted in Allen's thesis, University of Canterbury, 2008) and 4.88 (as quoted by Mock et al., Physical Review B 96, 245205, 2017), so hole barriers are probably too low. So these values are this method's, and aren't known to be a real contact's.", "properties": {}}, "notes": ["every interface is clean and at 0 K; the search lets the outer 3 to 4 Å of each crystal mix, which for a reactive metal can take up most or all of the contact, as that may be only 11 Å thick", "the search is short and can miss the lowest arrangement, and the barriers have no image lowering or band bending", "the k-mesh is shifted to leave out the zone's centre, so states at a band's very edge aren't sampled; a negative barrier means that the Fermi level lies in the band, and its size is rough", "in choosing the cells, any more or less O than a stoichiometric face has was priced at whichever end of the semiconductor's range of chemical potentials favours it least"], "caution": "Some of these results are doubtful; see the notes after them.", "electron_barrier_eV": 1.1, "hole_barrier_eV": 3.09, "hse06_band_gap_eV": 4.19, "interface_energy_J_per_m2": 1.56, "interface_energy_with_no_reservoir_J_per_m2": 1.91, "values_are": "means over the cells", "cells_without_a_result": 0, "barrier_standard_error_eV": 0.19, "barrier_standard_error_is": "from the 0.27 eV by which such a contact's cells usually scatter", "chemical_potentials_against_the_elements_eV": {"Ga": -2.61, "O": -1.74, "Ir": -0.36, "P": -0.71}, "cells": [{"contact_face": "(110)", "contact_strains_percent": [4.7, 3.3], "area_angstrom2": 70.6, "formula": "Ga64Ir35O96P21", "electron_barrier_eV": 0.91, "hole_barrier_eV": 3.28, "interface_energy_J_per_m2": 1.79, "rough_electron_barriers_at_the_semiconductors_upper_and_lower_faces_from_the_field_in_its_middle_eV": [0.68, 1.14], "k_mesh": [6, 2, 1], "largest_force_eV_per_angstrom": 0.099, "relaxation_settled": true, "thickest_mixed_layer_angstrom": 0.0, "contact_atoms": 56, "contact_atoms_over_3.6_angstrom_from_the_semiconductors": 45, "structure_from_the_learned_potential": {"lattice_angstrom": [[0.0, 5.808, 0.0], [-12.153, 0.0, 0.0], [-0.437, 1.416, 37.981]], "species": ["Ir", "Ir", "P", "P", "Ir", "Ir", "Ir", "Ir", "P", "Ir", "P", "P", "P", "Ir", "Ir", "O", "O", "O", "O", "Ga", "O", "O", "O", "O", "Ga", "Ga", "Ga", "Ga", "Ga", "Ga", "Ga", "O", "O", "O", "O", "O", "O", "O", "O", "Ga", "Ga", "Ga", "Ga", "Ga", "Ga", "Ga", "Ga", "O", "O", "O", "O", "O", "O", "O", "O", "O", "O", "O", "O", "O", "O", "O", "O", "Ga", "Ga", "Ga", "Ga", "Ga", "Ga", "Ga", "Ga", "O", "O", "O", "O", "O", "O", "O", "O", "Ga", "Ga", "Ga", "Ga", "Ga", "Ga", "Ga", "Ga", "O", "O", "O", "O", "O", "O", "O", "O", "O", "O", "O", "O", "O", "O", "O", "O", "Ga", "Ga", "Ga", "Ga", "Ga", "Ga", "Ga", "Ga", "O", "O", "O", "O", "O", "O", "O", "O", "Ga", "Ga", "Ga", "Ga", "Ga", "Ga", "Ga", "Ga", "O", "O", "O", "O", "O", "O", "O", "O", "O", "O", "O", "O", "O", "O", "O", "O", "Ga", "Ga", "Ga", "Ga", "Ga", "Ga", "Ga", "Ga", "O", "O", "O", "O", "O", "O", "O", "O", "Ga", "Ga", "Ga", "Ga", "Ga", "Ga", "Ga", "O", "O", "O", "O", "O", "O", "O", "Ga", "O", "Ir", "Ir", "P", "P", "P", "P", "Ir", "Ir", "Ir", "Ir", "Ir", "Ir", "P", "P", "P", "P", "P", "Ir", "Ir", "Ir", "Ir", "Ir", "Ir", "P", "P", "P", "Ir", "Ir", "Ir", "Ir", "Ir", "Ir", "P", "P", "P", "Ir", "Ir", "Ir", "Ir", "Ir", "Ir"], "cartesian_positions_angstrom": [[-5.077, 4.445, -15.313], [-5.068, 1.431, -15.308], [-2.996, 0.031, -15.311], [-11.084, 0.035, -15.231], [-9.1, 1.459, -15.184], [-0.95, 4.432, -15.241], [-9.099, 4.424, -15.182], [-0.955, 1.445, -15.234], [-7.115, 0.037, -15.177], [-3.047, 2.949, -14.287], [-5.171, 2.939, -13.507], [-8.753, 2.942, -13.441], [-0.947, 2.942, -13.49], [-6.937, 1.451, -13.286], [-6.934, 4.426, -13.285], [-7.492, 1.623, -11.118], [-7.491, 4.256, -11.105], [-10.718, 1.643, -11.01], [-10.715, 4.225, -10.985], [-9.262, 2.933, -10.944], [-1.559, 1.658, -10.934], [-1.558, 4.216, -10.909], [-4.52, 1.671, -10.91], [-4.52, 4.208, -10.886], [-0.057, 2.934, -10.771], [-3.018, 2.936, -10.683], [-5.992, 2.939, -10.693], [-10.661, 0.036, -10.079], [-7.567, 0.038, -10.083], [-1.526, 0.039, -10.022], [-4.533, 0.041, -10.016], [-9.096, 0.056, -9.09], [-6.083, 0.058, -9.015], [-12.151, 0.057, -9.001], [-9.091, 2.909, -8.997], [-3.033, 0.058, -8.964], [-0.01, 2.905, -8.855], [-6.09, 2.911, -8.83], [-3.041, 2.91, -8.786], [-10.605, 2.933, -7.897], [-7.638, 2.94, -7.844], [-1.502, 2.935, -7.783], [-4.566, 2.939, -7.773], [-9.119, 5.77, -7.07], [-12.14, 5.748, -7.053], [-6.089, 5.756, -7.042], [-3.031, 5.745, -7.027], [-10.605, 4.545, -7.03], [-7.617, 4.556, -7.004], [-4.574, 4.56, -6.949], [-1.505, 4.55, -6.938], [-10.603, 1.353, -6.913], [-7.615, 1.349, -6.899], [-4.576, 1.334, -6.864], [-1.509, 1.333, -6.858], [-3.042, 0.158, -5.046], [0.027, 0.154, -5.062], [-9.116, 0.155, -5.063], [-6.096, 0.156, -5.056], [-3.038, 2.77, -4.931], [0.0, 2.77, -4.931], [-9.115, 2.77, -4.931], [-6.076, 2.77, -4.931], [-1.519, 1.561, -4.864], [-10.634, 1.561, -4.864], [-7.596, 1.561, -4.864], [-4.557, 1.561, -4.864], [-3.038, 4.38, -4.054], [0.0, 4.38, -4.054], [-9.115, 4.38, -4.054], [-6.076, 4.38, -4.054], [-1.519, 4.423, -3.02], [-10.634, 4.423, -3.02], [-7.596, 4.423, -3.02], [-4.557, 4.423, -3.02], [-1.519, 1.426, -2.931], [-10.634, 1.426, -2.931], [-7.596, 1.426, -2.931], [-4.557, 1.426, -2.931], [0.0, 1.469, -1.897], [-9.115, 1.469, -1.897], [-6.076, 1.469, -1.897], [-3.038, 1.469, -1.897], [-1.519, 4.288, -1.087], [-10.634, 4.288, -1.087], [-7.596, 4.288, -1.087], [-4.557, 4.288, -1.087], [0.0, 3.079, -1.02], [-9.115, 3.079, -1.02], [-6.076, 3.079, -1.02], [-3.038, 3.079, -1.02], [0.0, 5.69, -0.913], [-9.115, 5.69, -0.913], [-6.076, 5.69, -0.913], [-3.038, 5.69, -0.913], [-1.519, 4.504, 0.913], [-10.634, 4.504, 0.913], [-7.596, 4.504, 0.913], [-4.557, 4.504, 0.913], [-1.519, 1.308, 1.02], [-10.634, 1.308, 1.02], [-7.596, 1.308, 1.02], [-4.557, 1.308, 1.02], [0.0, 0.099, 1.087], [-9.115, 0.099, 1.087], [-6.076, 0.099, 1.087], [-3.038, 0.099, 1.087], [-1.519, 2.918, 1.897], [-10.634, 2.918, 1.897], [-7.596, 2.918, 1.897], [-4.557, 2.918, 1.897], [0.0, 2.961, 2.931], [-9.115, 2.961, 2.931], [-6.076, 2.961, 2.931], [-3.038, 2.961, 2.931], [0.0, 5.772, 3.02], [-9.115, 5.772, 3.02], [-6.076, 5.772, 3.02], [-3.038, 5.772, 3.02], [-10.634, 0.006, 4.054], [-7.596, 0.006, 4.054], [-4.557, 0.006, 4.054], [-1.519, 0.006, 4.054], [0.0, 2.826, 4.864], [-9.115, 2.826, 4.864], [-6.076, 2.826, 4.864], [-3.038, 2.826, 4.864], [-10.634, 1.616, 4.931], [-7.596, 1.616, 4.931], [-4.557, 1.616, 4.931], [-1.519, 1.616, 4.931], [-10.644, 4.229, 5.056], [-7.578, 4.232, 5.064], [-4.552, 4.232, 5.064], [-1.532, 4.231, 5.063], [-9.118, 3.052, 6.865], [-0.014, 3.045, 6.882], [-6.053, 3.038, 6.9], [-3.044, 3.037, 6.903], [-9.119, 5.63, 6.949], [-0.013, 5.63, 6.975], [-6.057, 5.637, 7.012], [-3.044, 5.63, 7.017], [-10.637, 4.434, 7.05], [-7.592, 4.441, 7.051], [-1.523, 4.43, 7.053], [-4.559, 4.425, 7.059], [-9.116, 1.444, 7.765], [-0.009, 1.443, 7.792], [-3.061, 1.445, 7.84], [-6.045, 1.448, 7.854], [-10.634, 1.474, 8.809], [-7.61, 1.476, 8.808], [-1.524, 1.475, 8.859], [-4.54, 1.477, 8.946], [-7.611, 4.325, 9.01], [-10.64, 4.327, 9.023], [-1.504, 4.326, 9.049], [-4.548, 4.322, 9.066], [-9.12, 4.343, 10.064], [-3.02, 4.348, 10.061], [-6.104, 4.345, 10.062], [-12.133, 4.343, 10.099], [-7.636, 1.448, 10.69], [-10.608, 1.447, 10.694], [-1.426, 1.448, 10.727], [-6.142, 0.181, 10.942], [-9.122, 0.181, 10.958], [-6.146, 2.71, 10.966], [-12.115, 0.187, 10.978], [-9.126, 2.708, 10.98], [-12.117, 2.702, 11.001], [-2.98, 0.162, 11.049], [-4.648, 1.448, 10.876], [-2.983, 2.732, 11.063], [-3.518, 0.048, 13.25], [-3.517, 2.852, 13.253], [-5.271, 4.354, 13.433], [-1.683, 4.357, 13.448], [-9.698, 4.355, 13.6], [-3.45, 1.452, 15.154], [-9.538, 2.858, 15.189], [-9.539, 0.044, 15.19], [-5.454, 0.028, 15.203], [-5.455, 2.872, 15.201], [-1.426, 0.035, 15.196], [-1.425, 2.871, 15.195], [-11.57, 1.455, 15.221], [-7.462, 1.453, 15.222], [-5.477, 4.354, 17.086], [-9.526, 4.356, 17.105], [-1.428, 4.358, 17.085], [-11.565, 5.79, 17.06], [-3.441, 5.8, 17.096], [-7.495, 5.791, 17.063], [-3.441, 2.912, 17.097], [-7.495, 2.92, 17.066], [-11.565, 2.924, 17.062], [-7.531, 1.449, 18.96], [-11.542, 1.451, 18.967], [-3.431, 1.452, 18.989], [-1.405, 2.891, 18.974], [-5.482, 2.886, 18.966], [-9.542, 2.892, 18.96], [-5.484, 5.818, 18.966], [-9.542, 5.817, 18.959], [-1.405, 5.818, 18.976], [-9.525, 4.356, 20.864], [-1.365, 4.354, 20.827], [-5.537, 4.353, 20.807], [-3.451, 5.777, 20.857], [-7.538, 5.8, 20.846], [-11.526, 5.798, 20.881], [-7.535, 2.901, 20.847], [-11.528, 2.91, 20.883], [-3.448, 2.93, 20.858]]}, "structure_relaxed_in_r2scan": {"lattice_angstrom": [[0.0, 5.808, 0.0], [-12.153, 0.0, 0.0], [-0.433, 1.413, 37.818]], "species": ["Ir", "Ir", "P", "P", "Ir", "Ir", "Ir", "Ir", "P", "Ir", "P", "P", "P", "Ir", "Ir", "O", "O", "O", "O", "Ga", "O", "O", "O", "O", "Ga", "Ga", "Ga", "Ga", "Ga", "Ga", "Ga", "O", "O", "O", "O", "O", "O", "O", "O", "Ga", "Ga", "Ga", "Ga", "Ga", "Ga", "Ga", "Ga", "O", "O", "O", "O", "O", "O", "O", "O", "O", "O", "O", "O", "O", "O", "O", "O", "Ga", "Ga", "Ga", "Ga", "Ga", "Ga", "Ga", "Ga", "O", "O", "O", "O", "O", "O", "O", "O", "Ga", "Ga", "Ga", "Ga", "Ga", "Ga", "Ga", "Ga", "O", "O", "O", "O", "O", "O", "O", "O", "O", "O", "O", "O", "O", "O", "O", "O", "Ga", "Ga", "Ga", "Ga", "Ga", "Ga", "Ga", "Ga", "O", "O", "O", "O", "O", "O", "O", "O", "Ga", "Ga", "Ga", "Ga", "Ga", "Ga", "Ga", "Ga", "O", "O", "O", "O", "O", "O", "O", "O", "O", "O", "O", "O", "O", "O", "O", "O", "Ga", "Ga", "Ga", "Ga", "Ga", "Ga", "Ga", "Ga", "O", "O", "O", "O", "O", "O", "O", "O", "Ga", "Ga", "Ga", "Ga", "Ga", "Ga", "Ga", "O", "O", "O", "O", "O", "O", "O", "Ga", "O", "Ir", "Ir", "P", "P", "P", "P", "Ir", "Ir", "Ir", "Ir", "Ir", "Ir", "P", "P", "P", "P", "P", "Ir", "Ir", "Ir", "Ir", "Ir", "Ir", "P", "P", "P", "Ir", "Ir", "Ir", "Ir", "Ir", "Ir", "P", "P", "P", "Ir", "Ir", "Ir", "Ir", "Ir", "Ir"], "cartesian_positions_angstrom": [[-5.024, 4.475, -15.251], [-5.021, 1.417, -15.251], [-3.023, 0.042, -15.348], [-11.141, 0.042, -15.187], [-9.174, 1.442, -15.125], [-1.026, 4.47, -15.148], [-9.173, 4.455, -15.122], [-1.027, 1.424, -15.147], [-7.153, 0.039, -15.183], [-3.082, 2.948, -14.182], [-5.306, 2.945, -13.538], [-8.775, 2.946, -13.433], [-0.931, 2.948, -13.471], [-7.0, 1.404, -13.288], [-6.999, 4.483, -13.284], [-7.5, 1.638, -11.052], [-7.499, 4.242, -11.038], [-10.702, 1.651, -10.978], [-10.701, 4.221, -10.956], [-9.231, 2.935, -10.93], [-1.553, 1.662, -10.905], [-1.551, 4.213, -10.883], [-4.529, 1.675, -10.877], [-4.528, 4.205, -10.855], [-0.044, 2.934, -10.772], [-3.023, 2.937, -10.708], [-5.999, 2.939, -10.668], [-10.657, 0.038, -10.073], [-7.565, 0.04, -10.06], [-1.525, 0.039, -10.02], [-4.536, 0.041, -10.01], [-9.099, 0.056, -9.055], [-6.078, 0.056, -8.982], [-12.15, 0.056, -8.982], [-9.092, 2.912, -8.959], [-3.032, 0.055, -8.948], [-0.007, 2.91, -8.844], [-6.085, 2.915, -8.797], [-3.037, 2.915, -8.782], [-10.606, 2.938, -7.892], [-7.637, 2.944, -7.831], [-1.502, 2.94, -7.792], [-4.555, 2.944, -7.772], [-9.118, 5.768, -7.07], [-12.14, 5.748, -7.053], [-6.083, 5.754, -7.04], [-3.028, 5.747, -7.027], [-10.609, 4.544, -6.997], [-7.613, 4.557, -6.97], [-4.566, 4.558, -6.92], [-1.504, 4.549, -6.919], [-10.609, 1.352, -6.893], [-7.613, 1.347, -6.876], [-4.568, 1.335, -6.847], [-1.508, 1.335, -6.848], [-3.038, 0.166, -5.023], [0.022, 0.162, -5.038], [-9.117, 0.163, -5.037], [-6.092, 0.164, -5.032], [-3.038, 2.77, -4.931], [0.0, 2.77, -4.931], [-9.115, 2.77, -4.931], [-6.076, 2.77, -4.931], [-1.519, 1.561, -4.864], [-10.634, 1.561, -4.864], [-7.596, 1.561, -4.864], [-4.557, 1.561, -4.864], [-3.038, 4.38, -4.054], [0.0, 4.38, -4.054], [-9.115, 4.38, -4.054], [-6.076, 4.38, -4.054], [-1.519, 4.423, -3.02], [-10.634, 4.423, -3.02], [-7.596, 4.423, -3.02], [-4.557, 4.423, -3.02], [-1.519, 1.426, -2.931], [-10.634, 1.426, -2.931], [-7.596, 1.426, -2.931], [-4.557, 1.426, -2.931], [0.0, 1.469, -1.897], [-9.115, 1.469, -1.897], [-6.076, 1.469, -1.897], [-3.038, 1.469, -1.897], [-1.519, 4.288, -1.087], [-10.634, 4.288, -1.087], [-7.596, 4.288, -1.087], [-4.557, 4.288, -1.087], [0.0, 3.079, -1.02], [-9.115, 3.079, -1.02], [-6.076, 3.079, -1.02], [-3.038, 3.079, -1.02], [0.0, 5.69, -0.913], [-9.115, 5.69, -0.913], [-6.076, 5.69, -0.913], [-3.038, 5.69, -0.913], [-1.519, 4.504, 0.913], [-10.634, 4.504, 0.913], [-7.596, 4.504, 0.913], [-4.557, 4.504, 0.913], [-1.519, 1.308, 1.02], [-10.634, 1.308, 1.02], [-7.596, 1.308, 1.02], [-4.557, 1.308, 1.02], [0.0, 0.099, 1.087], [-9.115, 0.099, 1.087], [-6.076, 0.099, 1.087], [-3.038, 0.099, 1.087], [-1.519, 2.918, 1.897], [-10.634, 2.918, 1.897], [-7.596, 2.918, 1.897], [-4.557, 2.918, 1.897], [0.0, 2.961, 2.931], [-9.115, 2.961, 2.931], [-6.076, 2.961, 2.931], [-3.038, 2.961, 2.931], [0.0, 5.772, 3.02], [-9.115, 5.772, 3.02], [-6.076, 5.772, 3.02], [-3.038, 5.772, 3.02], [-10.634, 0.006, 4.054], [-7.596, 0.006, 4.054], [-4.557, 0.006, 4.054], [-1.519, 0.006, 4.054], [0.0, 2.826, 4.864], [-9.115, 2.826, 4.864], [-6.076, 2.826, 4.864], [-3.038, 2.826, 4.864], [-10.634, 1.616, 4.931], [-7.596, 1.616, 4.931], [-4.557, 1.616, 4.931], [-1.519, 1.616, 4.931], [-10.64, 4.221, 5.03], [-7.576, 4.225, 5.043], [-4.552, 4.225, 5.043], [-1.534, 4.224, 5.041], [-9.117, 3.051, 6.851], [-0.008, 3.045, 6.861], [-6.053, 3.037, 6.888], [-3.044, 3.034, 6.891], [-9.114, 5.624, 6.926], [-0.008, 5.629, 6.94], [-6.052, 5.639, 6.992], [-3.044, 5.634, 6.997], [-10.635, 4.432, 7.049], [-7.583, 4.439, 7.054], [-1.522, 4.432, 7.052], [-4.554, 4.424, 7.066], [-9.115, 1.437, 7.757], [-0.011, 1.437, 7.782], [-3.068, 1.441, 7.861], [-6.034, 1.444, 7.867], [-10.634, 1.469, 8.783], [-7.61, 1.472, 8.786], [-1.516, 1.47, 8.837], [-4.542, 1.472, 8.951], [-7.602, 4.327, 8.992], [-10.639, 4.33, 8.998], [-1.494, 4.329, 9.012], [-4.547, 4.327, 9.048], [-9.117, 4.342, 10.049], [-3.009, 4.346, 10.045], [-6.096, 4.343, 10.068], [-12.135, 4.342, 10.089], [-7.63, 1.446, 10.672], [-10.615, 1.446, 10.679], [-1.441, 1.447, 10.719], [-6.151, 0.182, 10.921], [-9.125, 0.187, 10.907], [-6.153, 2.707, 10.945], [-12.117, 0.189, 10.94], [-9.125, 2.699, 10.929], [-12.116, 2.698, 10.962], [-2.961, 0.16, 10.993], [-4.635, 1.446, 10.952], [-2.96, 2.734, 11.011], [-3.533, 0.08, 13.265], [-3.531, 2.824, 13.268], [-5.252, 4.356, 13.449], [-1.718, 4.359, 13.461], [-9.558, 4.358, 13.583], [-3.5, 1.452, 15.172], [-9.537, 2.834, 15.128], [-9.537, 0.074, 15.128], [-5.546, 0.035, 15.163], [-5.546, 2.872, 15.164], [-1.402, 0.06, 15.145], [-1.4, 2.853, 15.147], [-11.57, 1.455, 15.23], [-7.508, 1.454, 15.255], [-5.491, 4.357, 17.037], [-9.557, 4.358, 17.088], [-1.446, 4.359, 17.008], [-11.544, 5.768, 17.011], [-3.473, 5.789, 17.016], [-7.55, 5.763, 17.042], [-3.474, 2.925, 17.015], [-7.551, 2.952, 17.043], [-11.542, 2.949, 17.012], [-7.564, 1.453, 18.903], [-11.568, 1.454, 18.9], [-3.429, 1.454, 18.884], [-1.417, 2.894, 18.861], [-5.505, 2.88, 18.884], [-9.572, 2.894, 18.933], [-5.506, 5.832, 18.884], [-9.572, 5.824, 18.931], [-1.416, 5.822, 18.862], [-9.566, 4.359, 20.8], [-1.379, 4.358, 20.702], [-5.567, 4.357, 20.7], [-3.444, 5.744, 20.722], [-7.535, 5.787, 20.778], [-11.594, 5.791, 20.807], [-7.533, 2.922, 20.779], [-11.596, 2.925, 20.806], [-3.442, 2.973, 20.722]]}}, {"contact_face": "(100)", "contact_strains_percent": [-2.0, -6.4], "area_angstrom2": 70.6, "formula": "Ga64Ir40O96P25", "electron_barrier_eV": 1.29, "hole_barrier_eV": 2.9, "interface_energy_J_per_m2": 1.34, "k_mesh": [4, 4, 1], "largest_force_eV_per_angstrom": 0.104, "relaxation_settled": true, "thickest_mixed_layer_angstrom": 0.0, "contact_atoms": 65, "contact_atoms_over_3.6_angstrom_from_the_semiconductors": 60, "structure_from_the_learned_potential": {"lattice_angstrom": [[6.077, 5.808, 0.0], [-6.077, 5.808, 0.0], [-5.04, -0.585, 40.392]], "species": ["P", "P", "P", "P", "P", "Ir", "Ir", "Ir", "Ir", "Ir", "Ir", "Ir", "Ir", "Ir", "Ir", "P", "P", "P", "P", "P", "O", "O", "O", "O", "O", "O", "O", "O", "Ga", "Ga", "Ga", "Ga", "Ga", "Ga", "Ga", "Ga", "O", "O", "O", "O", "O", "O", "O", "O", "Ga", "Ga", "Ga", "Ga", "Ga", "Ga", "Ga", "Ga", "O", "O", "O", "O", "O", "O", "O", "O", "O", "O", "O", "O", "O", "O", "O", "O", "Ga", "Ga", "Ga", "Ga", "Ga", "Ga", "Ga", "Ga", "O", "O", "O", "O", "O", "O", "O", "O", "Ga", "Ga", "Ga", "Ga", "Ga", "Ga", "Ga", "Ga", "O", "O", "O", "O", "O", "O", "O", "O", "O", "O", "O", "O", "O", "O", "O", "O", "Ga", "Ga", "Ga", "Ga", "Ga", "Ga", "Ga", "Ga", "O", "O", "O", "O", "O", "O", "O", "O", "Ga", "Ga", "Ga", "Ga", "Ga", "Ga", "Ga", "Ga", "O", "O", "O", "O", "O", "O", "O", "O", "O", "O", "O", "O", "O", "O", "O", "O", "Ga", "Ga", "Ga", "Ga", "Ga", "Ga", "Ga", "Ga", "O", "O", "O", "O", "O", "O", "O", "O", "Ga", "Ga", "Ga", "Ga", "Ga", "Ga", "Ga", "Ga", "O", "O", "O", "O", "O", "O", "O", "O", "P", "P", "P", "P", "P", "Ir", "Ir", "Ir", "Ir", "Ir", "Ir", "Ir", "Ir", "Ir", "Ir", "P", "P", "P", "P", "P", "Ir", "Ir", "Ir", "Ir", "Ir", "Ir", "Ir", "Ir", "Ir", "Ir", "P", "P", "P", "P", "P", "Ir", "Ir", "Ir", "Ir", "Ir", "Ir", "Ir", "Ir", "Ir", "Ir"], "cartesian_positions_angstrom": [[-3.618, 3.882, -17.02], [-1.185, 10.852, -17.022], [-2.399, 7.365, -17.023], [0.03, 2.721, -17.021], [1.244, 6.204, -17.018], [-1.792, 3.301, -15.651], [0.638, 10.27, -15.651], [-0.576, 6.786, -15.647], [-4.223, 7.944, -15.655], [3.068, 5.621, -15.65], [-3.008, 5.622, -15.606], [-0.577, 0.976, -15.606], [1.851, 7.946, -15.604], [-1.789, 9.106, -15.61], [0.639, 4.459, -15.602], [-4.832, 6.202, -14.265], [3.674, 7.364, -14.272], [-1.185, 5.047, -14.267], [0.03, 8.531, -14.257], [2.468, 3.874, -14.27], [-1.523, 7.496, -10.998], [1.519, 1.691, -10.986], [-1.513, 1.689, -10.974], [1.528, 7.494, -10.988], [-1.524, 10.016, -10.975], [1.525, 10.012, -10.976], [1.511, 4.205, -10.953], [-1.518, 4.2, -10.958], [-0.0, 8.751, -10.733], [3.037, 2.949, -10.707], [-3.038, 2.942, -10.698], [0.001, 2.941, -10.687], [4.56, 5.851, -10.079], [-4.555, 5.853, -10.088], [-1.519, 5.86, -10.088], [1.519, 5.858, -10.078], [0.005, 0.06, -9.03], [-3.036, 5.87, -9.032], [3.04, 5.868, -9.028], [-0.002, 5.872, -9.029], [0.001, 8.723, -8.832], [3.04, 2.913, -8.816], [-3.037, 2.915, -8.811], [0.001, 2.914, -8.803], [-1.513, 8.756, -7.798], [1.514, 8.758, -7.796], [1.525, 2.95, -7.786], [-1.521, 2.951, -7.782], [0.001, 11.573, -7.064], [-3.039, 5.767, -7.066], [3.041, 5.765, -7.063], [0.0, 5.768, -7.064], [1.521, 4.57, -6.955], [-4.558, 4.566, -6.957], [4.561, 4.566, -6.959], [-1.519, 4.571, -6.952], [1.518, 7.154, -6.87], [-4.556, 7.153, -6.867], [-1.517, 7.154, -6.871], [4.558, 7.152, -6.867], [-3.038, 5.968, -5.048], [0.001, 0.159, -5.048], [0.0, 5.968, -5.047], [3.038, 5.967, -5.047], [-3.038, 8.578, -4.931], [0.0, 2.77, -4.931], [0.0, 8.578, -4.931], [3.038, 8.578, -4.931], [-1.519, 7.369, -4.864], [1.519, 1.561, -4.864], [1.519, 7.369, -4.864], [-1.519, 1.561, -4.864], [-3.038, 4.38, -4.054], [0.0, 10.188, -4.054], [0.0, 4.38, -4.054], [3.038, 4.38, -4.054], [-1.519, 4.423, -3.02], [-4.557, 4.423, -3.02], [1.519, 4.423, -3.02], [4.557, 4.423, -3.02], [-1.519, 7.234, -2.931], [-4.557, 7.234, -2.931], [1.519, 7.234, -2.931], [4.557, 7.234, -2.931], [0.0, 7.276, -1.897], [-3.038, 7.276, -1.897], [3.038, 7.276, -1.897], [0.0, 1.469, -1.897], [-1.519, 4.288, -1.087], [1.519, 10.096, -1.087], [1.519, 4.288, -1.087], [-1.519, 10.096, -1.087], [0.0, 3.079, -1.02], [-3.038, 3.079, -1.02], [3.038, 3.079, -1.02], [0.0, 8.886, -1.02], [0.0, 5.69, -0.913], [-3.038, 5.69, -0.913], [3.038, 5.69, -0.913], [0.0, 11.498, -0.913], [-1.519, 4.504, 0.913], [-4.557, 4.504, 0.913], [1.519, 4.504, 0.913], [4.557, 4.504, 0.913], [-1.519, 7.116, 1.02], [-4.557, 7.116, 1.02], [1.519, 7.116, 1.02], [4.557, 7.116, 1.02], [0.0, 5.907, 1.087], [-3.038, 5.907, 1.087], [3.038, 5.907, 1.087], [0.0, 0.099, 1.087], [-1.519, 2.918, 1.897], [1.519, 8.726, 1.897], [1.519, 2.918, 1.897], [-1.519, 8.726, 1.897], [0.0, 2.961, 2.931], [-3.038, 2.961, 2.931], [3.038, 2.961, 2.931], [0.0, 8.769, 2.931], [0.0, 5.772, 3.02], [-3.038, 5.772, 3.02], [3.038, 5.772, 3.02], [0.0, 11.58, 3.02], [1.519, 5.814, 4.054], [-1.519, 5.814, 4.054], [4.557, 5.814, 4.054], [-4.557, 5.814, 4.054], [0.0, 2.826, 4.864], [3.038, 8.634, 4.864], [-3.038, 8.634, 4.864], [0.0, 8.634, 4.864], [1.519, 1.616, 4.931], [-1.519, 1.616, 4.931], [-1.519, 7.424, 4.931], [1.519, 7.424, 4.931], [1.519, 4.227, 5.046], [-1.519, 4.227, 5.046], [-1.519, 10.035, 5.046], [1.519, 10.035, 5.047], [0.0, 8.848, 6.867], [-3.038, 3.041, 6.867], [3.038, 3.04, 6.868], [0.0, 3.04, 6.867], [3.037, 5.624, 6.954], [-3.039, 5.625, 6.956], [-0.002, 11.432, 6.955], [-0.001, 5.625, 6.955], [1.517, 4.427, 7.068], [-1.521, 4.428, 7.068], [-4.559, 4.428, 7.068], [4.556, 4.426, 7.068], [3.04, 7.244, 7.787], [0.002, 1.436, 7.789], [0.001, 7.244, 7.789], [-3.036, 7.244, 7.791], [1.522, 7.276, 8.81], [4.559, 7.277, 8.811], [-1.517, 7.276, 8.813], [-4.556, 7.278, 8.813], [1.518, 4.324, 9.033], [-1.521, 4.324, 9.032], [1.517, 10.131, 9.032], [-1.521, 10.132, 9.032], [-0.002, 4.337, 10.091], [-0.002, 10.146, 10.091], [-3.04, 4.338, 10.09], [3.037, 4.336, 10.091], [4.556, 7.251, 10.701], [1.519, 7.249, 10.699], [-4.56, 7.251, 10.704], [-1.519, 7.249, 10.706], [0.003, 5.99, 10.968], [0.001, 0.183, 10.968], [3.041, 5.991, 10.967], [-3.038, 5.991, 10.965], [-0.006, 2.697, 10.994], [3.034, 8.503, 10.991], [-0.001, 8.503, 10.99], [-3.04, 8.503, 10.994], [-1.365, 6.783, 14.934], [1.069, 2.132, 14.937], [2.281, 5.618, 14.934], [-2.576, 3.295, 14.933], [-0.148, 10.265, 14.939], [-3.185, 7.36, 16.284], [0.46, 6.199, 16.278], [-0.754, 2.714, 16.278], [4.106, 5.037, 16.279], [1.677, 9.683, 16.279], [-1.969, 5.038, 16.323], [1.677, 3.877, 16.323], [-0.754, 8.523, 16.328], [-5.615, 6.199, 16.327], [2.892, 7.361, 16.321], [-0.147, 4.458, 17.694], [-3.792, 5.618, 17.698], [-2.578, 9.105, 17.697], [1.069, 7.942, 17.695], [4.714, 6.781, 17.695], [-0.754, 8.522, 19.126], [-1.969, 5.037, 19.125], [2.892, 7.36, 19.123], [1.676, 3.875, 19.124], [-5.616, 6.198, 19.126], [-0.754, 2.714, 19.14], [4.107, 5.038, 19.142], [-3.185, 7.36, 19.144], [1.677, 9.683, 19.143], [0.461, 6.199, 19.142], [1.068, 2.134, 20.533], [-0.147, 10.265, 20.534], [-1.363, 6.78, 20.534], [-2.578, 3.296, 20.532], [2.283, 5.619, 20.532], [-3.187, 7.36, 21.924], [1.676, 9.684, 21.924], [0.46, 6.2, 21.923], [-0.755, 2.714, 21.92], [4.106, 5.037, 21.923], [2.891, 7.36, 21.937], [1.675, 3.876, 21.938], [-5.616, 6.199, 21.94], [-0.756, 8.522, 21.94], [-1.971, 5.037, 21.94]]}, "structure_relaxed_in_r2scan": {"lattice_angstrom": [[6.077, 5.808, 0.0], [-6.077, 5.808, 0.0], [-5.04, -0.582, 40.405]], "species": ["P", "P", "P", "P", "P", "Ir", "Ir", "Ir", "Ir", "Ir", "Ir", "Ir", "Ir", "Ir", "Ir", "P", "P", "P", "P", "P", "O", "O", "O", "O", "O", "O", "O", "O", "Ga", "Ga", "Ga", "Ga", "Ga", "Ga", "Ga", "Ga", "O", "O", "O", "O", "O", "O", "O", "O", "Ga", "Ga", "Ga", "Ga", "Ga", "Ga", "Ga", "Ga", "O", "O", "O", "O", "O", "O", "O", "O", "O", "O", "O", "O", "O", "O", "O", "O", "Ga", "Ga", "Ga", "Ga", "Ga", "Ga", "Ga", "Ga", "O", "O", "O", "O", "O", "O", "O", "O", "Ga", "Ga", "Ga", "Ga", "Ga", "Ga", "Ga", "Ga", "O", "O", "O", "O", "O", "O", "O", "O", "O", "O", "O", "O", "O", "O", "O", "O", "Ga", "Ga", "Ga", "Ga", "Ga", "Ga", "Ga", "Ga", "O", "O", "O", "O", "O", "O", "O", "O", "Ga", "Ga", "Ga", "Ga", "Ga", "Ga", "Ga", "Ga", "O", "O", "O", "O", "O", "O", "O", "O", "O", "O", "O", "O", "O", "O", "O", "O", "Ga", "Ga", "Ga", "Ga", "Ga", "Ga", "Ga", "Ga", "O", "O", "O", "O", "O", "O", "O", "O", "Ga", "Ga", "Ga", "Ga", "Ga", "Ga", "Ga", "Ga", "O", "O", "O", "O", "O", "O", "O", "O", "P", "P", "P", "P", "P", "Ir", "Ir", "Ir", "Ir", "Ir", "Ir", "Ir", "Ir", "Ir", "Ir", "P", "P", "P", "P", "P", "Ir", "Ir", "Ir", "Ir", "Ir", "Ir", "Ir", "Ir", "Ir", "Ir", "P", "P", "P", "P", "P", "Ir", "Ir", "Ir", "Ir", "Ir", "Ir", "Ir", "Ir", "Ir", "Ir"], "cartesian_positions_angstrom": [[-3.617, 3.875, -17.008], [-1.184, 10.844, -17.005], [-2.395, 7.364, -17.007], [0.032, 2.715, -17.008], [1.246, 6.2, -17.003], [-1.791, 3.296, -15.605], [0.638, 10.263, -15.598], [-0.572, 6.786, -15.593], [-4.222, 7.941, -15.605], [3.068, 5.617, -15.6], [-3.006, 5.619, -15.564], [-0.577, 0.973, -15.557], [1.852, 7.944, -15.551], [-1.788, 9.102, -15.55], [0.64, 4.456, -15.551], [-4.83, 6.196, -14.222], [3.671, 7.362, -14.225], [-1.183, 5.044, -14.225], [0.032, 8.529, -14.191], [2.47, 3.868, -14.216], [-1.529, 7.497, -10.975], [1.521, 1.698, -10.967], [-1.508, 1.694, -10.955], [1.525, 7.494, -10.976], [-1.517, 10.015, -10.957], [1.526, 10.012, -10.962], [1.508, 4.21, -10.937], [-1.524, 4.199, -10.94], [0.001, 8.749, -10.754], [3.037, 2.956, -10.725], [-3.038, 2.938, -10.71], [0.0, 2.95, -10.696], [4.559, 5.853, -10.081], [-4.558, 5.855, -10.09], [-1.519, 5.858, -10.081], [1.52, 5.862, -10.075], [0.003, 0.059, -9.023], [-3.041, 5.871, -9.023], [3.042, 5.871, -9.017], [-0.001, 5.875, -9.019], [-0.001, 8.73, -8.839], [3.035, 2.918, -8.824], [-3.037, 2.92, -8.814], [-0.0, 2.917, -8.805], [-1.516, 8.76, -7.814], [1.51, 8.762, -7.811], [1.524, 2.957, -7.797], [-1.522, 2.957, -7.793], [-0.001, 11.575, -7.066], [-3.041, 5.771, -7.068], [3.039, 5.769, -7.065], [-0.002, 5.773, -7.067], [1.518, 4.576, -6.954], [-4.559, 4.57, -6.959], [4.558, 4.567, -6.962], [-1.523, 4.577, -6.952], [1.515, 7.16, -6.869], [-4.557, 7.158, -6.868], [-1.52, 7.16, -6.867], [4.556, 7.158, -6.866], [-3.037, 5.973, -5.041], [-0.0, 0.166, -5.039], [-0.001, 5.972, -5.042], [3.038, 5.973, -5.041], [-3.038, 8.578, -4.931], [0.0, 2.77, -4.931], [0.0, 8.578, -4.931], [3.038, 8.578, -4.931], [-1.519, 7.369, -4.864], [1.519, 1.561, -4.864], [1.519, 7.369, -4.864], [-1.519, 1.561, -4.864], [-3.038, 4.38, -4.054], [0.0, 10.188, -4.054], [0.0, 4.38, -4.054], [3.038, 4.38, -4.054], [-1.519, 4.423, -3.02], [-4.557, 4.423, -3.02], [1.519, 4.423, -3.02], [4.557, 4.423, -3.02], [-1.519, 7.234, -2.931], [-4.557, 7.234, -2.931], [1.519, 7.234, -2.931], [4.557, 7.234, -2.931], [0.0, 7.276, -1.897], [-3.038, 7.276, -1.897], [3.038, 7.276, -1.897], [0.0, 1.469, -1.897], [-1.519, 4.288, -1.087], [1.519, 10.096, -1.087], [1.519, 4.288, -1.087], [-1.519, 10.096, -1.087], [0.0, 3.079, -1.02], [-3.038, 3.079, -1.02], [3.038, 3.079, -1.02], [0.0, 8.886, -1.02], [0.0, 5.69, -0.913], [-3.038, 5.69, -0.913], [3.038, 5.69, -0.913], [0.0, 11.498, -0.913], [-1.519, 4.504, 0.913], [-4.557, 4.504, 0.913], [1.519, 4.504, 0.913], [4.557, 4.504, 0.913], [-1.519, 7.116, 1.02], [-4.557, 7.116, 1.02], [1.519, 7.116, 1.02], [4.557, 7.116, 1.02], [0.0, 5.907, 1.087], [-3.038, 5.907, 1.087], [3.038, 5.907, 1.087], [0.0, 0.099, 1.087], [-1.519, 2.918, 1.897], [1.519, 8.726, 1.897], [1.519, 2.918, 1.897], [-1.519, 8.726, 1.897], [0.0, 2.961, 2.931], [-3.038, 2.961, 2.931], [3.038, 2.961, 2.931], [0.0, 8.769, 2.931], [0.0, 5.772, 3.02], [-3.038, 5.772, 3.02], [3.038, 5.772, 3.02], [0.0, 11.58, 3.02], [1.519, 5.814, 4.054], [-1.519, 5.814, 4.054], [4.557, 5.814, 4.054], [-4.557, 5.814, 4.054], [0.0, 2.826, 4.864], [3.038, 8.634, 4.864], [-3.038, 8.634, 4.864], [0.0, 8.634, 4.864], [1.519, 1.616, 4.931], [-1.519, 1.616, 4.931], [-1.519, 7.424, 4.931], [1.519, 7.424, 4.931], [1.518, 4.221, 5.038], [-1.52, 4.221, 5.039], [-1.519, 10.03, 5.039], [1.519, 10.029, 5.039], [-0.001, 8.846, 6.866], [-3.039, 3.039, 6.864], [3.038, 3.037, 6.866], [-0.0, 3.035, 6.865], [3.036, 5.622, 6.954], [-3.039, 5.623, 6.955], [-0.0, 11.43, 6.953], [-0.001, 5.624, 6.954], [1.517, 4.424, 7.066], [-1.52, 4.424, 7.067], [-4.558, 4.425, 7.067], [4.556, 4.424, 7.067], [3.036, 7.241, 7.795], [-0.0, 1.431, 7.798], [-0.004, 7.241, 7.799], [-3.039, 7.24, 7.802], [1.518, 7.276, 8.812], [4.555, 7.276, 8.811], [-1.521, 7.273, 8.819], [-4.56, 7.274, 8.817], [1.516, 4.326, 9.022], [-1.523, 4.326, 9.023], [1.517, 10.135, 9.024], [-1.521, 10.136, 9.023], [-0.004, 4.338, 10.089], [-0.003, 10.148, 10.091], [-3.041, 4.34, 10.091], [3.036, 4.338, 10.089], [4.554, 7.251, 10.708], [1.514, 7.249, 10.709], [-4.56, 7.251, 10.718], [-1.522, 7.248, 10.72], [-0.002, 5.989, 10.952], [-0.004, 0.185, 10.956], [3.036, 5.993, 10.948], [-3.042, 5.99, 10.962], [-0.005, 2.696, 10.979], [3.033, 8.501, 10.972], [-0.004, 8.505, 10.977], [-3.041, 8.504, 10.98], [-1.361, 6.78, 14.875], [1.072, 2.129, 14.877], [2.284, 5.616, 14.885], [-2.576, 3.296, 14.878], [-0.147, 10.263, 14.886], [-3.183, 7.359, 16.222], [0.462, 6.198, 16.222], [-0.754, 2.712, 16.218], [4.107, 5.036, 16.228], [1.677, 9.682, 16.224], [-1.968, 5.036, 16.264], [1.676, 3.872, 16.267], [-0.754, 8.52, 16.27], [-5.615, 6.198, 16.271], [2.892, 7.361, 16.267], [-0.147, 4.455, 17.671], [-3.791, 5.616, 17.674], [-2.577, 9.1, 17.675], [1.069, 7.94, 17.675], [4.715, 6.78, 17.675], [-0.754, 8.52, 19.126], [-1.969, 5.036, 19.124], [2.892, 7.36, 19.123], [1.676, 3.874, 19.124], [-5.615, 6.198, 19.127], [-0.754, 2.713, 19.107], [4.107, 5.036, 19.11], [-3.185, 7.359, 19.11], [1.676, 9.683, 19.11], [0.462, 6.197, 19.108], [1.069, 2.132, 20.536], [-0.147, 10.263, 20.538], [-1.361, 6.777, 20.536], [-2.578, 3.295, 20.535], [2.285, 5.617, 20.535], [-3.186, 7.358, 21.964], [1.676, 9.684, 21.965], [0.462, 6.197, 21.964], [-0.754, 2.714, 21.962], [4.107, 5.037, 21.963], [2.892, 7.36, 21.946], [1.676, 3.874, 21.948], [-5.616, 6.198, 21.951], [-0.755, 8.52, 21.948], [-1.97, 5.036, 21.949]]}}], "notes_on_the_results": {"notes": ["the search could add or remove atoms at the chemical potentials given, as if from a reservoir, and the interface energy includes what that gained; had the two crystals been their only source, with pure elements left over, the same cells would give 1.91 J/m², or less if those elements reacted in turn", "the valence edge is the highest level on the k-mesh, without spin–orbit coupling, so the gap and the hole barrier may be a little over this method's converged values"]}, "run_times": ["structure search with the learned potential PET-MAD, 3 runs (216 to 228 atoms): 1,115 to 1,844 s each on 16 vCPUs (AMD EPYC).", "r²SCAN relaxation, 2 runs (216 to 225 atoms): 230 to 390 s each on 16 vCPUs (AMD EPYC).", "r²SCAN single point (216 atoms): 771 s on 16 vCPUs (AMD EPYC).", "r²SCAN single point (225 atoms): 255 s on 60 vCPUs (AMD EPYC)."]}